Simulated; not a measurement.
{"title": "The residual resistivity of Ta (bcc) with Mo on sites of Ta, 12.0 for each 100 of all its sites", "composition, at.%": {"Ta": 88.0, "Mo": 12.0}, "the perfect crystal": "Ta (bcc), Im-3m (229)", "series": ["The residual resistivity of Ta (bcc) with Mo on sites of Ta", "The residual resistivity of Ta (bcc) with defects, about 12 for each 100 of all the crystal's sites", "The residual resistivity of metals with Mo on sites of the host, about 12 for each 100 of all the crystal's sites"], "method": "The Kubo–Greenwood formula, summed by our own script on the levels and velocities of plane-wave PAW DFT in VASP 6.6.1, in r²SCAN, PBEsol and LDA, all on structures that PBEsol relaxed at 400 eV on 2×2×2 k-points. Each method has one self-consistent run on each cell, on 8 other inequivalent k-points, at 400 eV, with a Gaussian smearing of 0.1 eV and the PBE PAW datasets Mo and Ta. The runs have no spin, and no moments were tried. A periodic cell conducts perfectly by itself, so each one's conductivity, as a mean over directions, was summed with an added scattering rate η of 0.1 to 0.5 eV (a Lorentzian's half width), and fitted to 1/(ρ + aη) + cη. The result is the cells' mean ρ, and the extrapolation is our own. The atoms are at rest, so it leaves out phonons, as well as grain boundaries, surfaces, spin–orbit coupling and localisation beyond the cell.", "structures found by": "Three supercells of different shapes each had 200 Ta sites. In each, 24 random Ta atoms were replaced by Mo. Each cell was shaken and relaxed on the learned potential PET-MAD, and PBEsol then relaxed its atoms and its cell. The disorder is frozen in, and wasn't annealed. We didn't calculate whether the crystal would hold so much, or would hold it in this form, so a real film may instead have other defects, clusters or a second phase.", "our tests": "We compared about 680 of our results with about 3 defects for each 100 sites, in PBEsol, with the dilute limit by another method and program, which they needn't match exactly. In hosts with ample carriers, about 530 defects with no spin gave a median of 0.99 times that limit, with four fifths between 0.78 and 1.22 times, and all between 0.3 and 2.5. Another 70 weak scatterers, whose limit is under 5 µΩ·cm, gave 0.8 to 2.3 times, and 34 that were run with spin 0.2 to 1.9. In semimetals and other hosts with few carriers, 46 gave 0.1 to 3.3 times. That leaves out the cases that we call unresolved and ten whose guests lay in another place, and no larger amount was compared. The functionals share these errors, so their spread is no bound on them.", "lab check": "This method narrowly passed its lab check on crystals. r²SCAN (or PBEsol, for three with moments) was off by a factor of 1.32 on average, where our limit for passing is 1.35, against the measured residual resistivities of 21 crystals with 2 to 26% of vacancies or solutes. It gave 0.6 to 1.3 times the measured value, but 3.5 times for one nitride whose perfect crystal is unstable. It put in the right order all ten pairs that differ only in amount, and whose measured values differ by over 20%. None had interstitials or exchanged atoms, and none was of NiAl, TiN, Ru, Mo, Rh or Ir.", "doubts": ["Spin–orbit coupling, which these values lack, raised the resistivity of a lone defect of their sort by 17% in our other runs."], "results": {"r²SCAN": {"the residual resistivity, in µΩ·cm": 7.3, "the same from each cell alone, µΩ·cm": [7.1, 7.6, 7.2], "the same from η of 0.2 to 0.6 eV, µΩ·cm": 8.1, "the same for the perfect crystal, which should give zero, µΩ·cm": 0.0, "states at the Fermi level, per eV and atom": 1.1, "the perfect crystal's states there": 1.2}, "PBEsol": {"the residual resistivity, in µΩ·cm": 7.6, "the same from each cell alone, µΩ·cm": [8.0, 8.1, 6.7], "the same from η of 0.2 to 0.6 eV, µΩ·cm": 8.5, "the same for the perfect crystal, which should give zero, µΩ·cm": 0.0, "states at the Fermi level, per eV and atom": 1.1, "the perfect crystal's states there": 1.3}, "LDA": {"the residual resistivity, in µΩ·cm": 7.8, "the same from each cell alone, µΩ·cm": [8.4, 8.6, 6.4], "the same from η of 0.2 to 0.6 eV, µΩ·cm": 8.7, "the same for the perfect crystal, which should give zero, µΩ·cm": 0.0, "states at the Fermi level, per eV and atom": 1.1, "the perfect crystal's states there": 1.3}}, "the methods' range, as % of their mean": 7, "the resistivity over the number of defects for each 100 of all the sites, µΩ·cm": {"r²SCAN": 0.61, "PBEsol": 0.63, "LDA": 0.65}, "each element's rough share of the states at the Fermi level within the atoms' spheres, in r²SCAN, %": {"Ta": 92, "Mo": 8}, "the relaxed cells, in PBEsol": {"density, g/cm³": 16.5, "the perfect crystal's density, g/cm³": 17.1, "swelling over the perfect crystal with as many sites, % by volume (unsure by 0.5 points or more)": -1.8, "the largest principal strain of any cell against the perfect crystal, at equal volumes, % (unsure by up to 2 points)": 0.3, "rms move of the atoms from their sites, Å": 0.05, "shortest and typical distance from an atom of the first element to the nearest of the second, Å": {"Mo–Mo": [2.76, 3.03], "Mo–Ta": [2.73, 2.76], "Ta–Ta": [2.77, 2.81]}}, "the first cell": {"vectors, Å": [[-3.249, -6.503, -12.998], [3.247, -13.022, 6.507], [-14.646, -1.634, 4.885]], "atoms, Å": [["Mo", -1.6, -14.63, -8.1], ["Mo", -13.02, -13.04, -6.47], ["Mo", -13.02, -19.53, 0.02], ["Mo", -9.79, -16.28, -3.24], ["Mo", -14.65, -14.66, -1.63], ["Mo", -9.78, -9.78, -6.5], ["Mo", -16.25, -9.76, -3.23], ["Mo", 0.0, -13.01, -3.25], ["Mo", -6.51, -16.26, 3.28], ["Mo", 0.0, -13.0, 0.02], ["Mo", -14.64, -8.15, -1.61], ["Mo", -13.03, -9.75, 0.0], ["Mo", -3.24, -6.51, -3.26], ["Mo", -3.26, -13.01, 3.26], ["Mo", -13.0, -9.78, 3.27], ["Mo", -11.41, -11.39, 4.88], ["Mo", -3.26, -6.51, 0.02], ["Mo", -6.53, -13.03, 6.52], ["Mo", -9.77, -6.53, 3.26], ["Mo", -6.5, -6.52, 3.27], ["Mo", -1.61, -1.63, -1.62], ["Mo", -9.77, -13.01, 9.75], ["Mo", -6.54, -9.76, 6.5], ["Mo", -1.63, -8.14, 4.87], ["Ta", -9.75, -19.54, -3.21], ["Ta", -8.21, -17.87, -4.9], ["Ta", -6.47, -16.24, -6.53], ["Ta", -6.53, -19.52, -3.24], ["Ta", -4.86, -17.89, -4.88], ["Ta", -3.24, -16.22, -6.54], ["Ta", -1.64, -17.9, -4.87], ["Ta", -14.65, -14.65, -4.89], ["Ta", -14.63, -17.94, -1.62], ["Ta", -13.05, -16.22, -3.22], ["Ta", -11.4, -14.68, -4.89], ["Ta", -9.76, -13.03, -6.46], ["Ta", -8.19, -11.4, -8.12], ["Ta", -6.52, -9.79, -9.75], ["Ta", -4.85, -8.14, -11.34], ["Ta", -11.43, -17.91, -1.63], ["Ta", -8.2, -14.71, -4.88], ["Ta", -6.5, -13.05, -6.52], ["Ta", -4.85, -11.36, -8.12], ["Ta", -3.22, -9.75, -9.72], ["Ta", -8.18, -17.86, -1.64], ["Ta", -6.5, -16.28, -3.26], ["Ta", -4.87, -14.65, -4.86], ["Ta", -3.26, -13.06, -6.54], ["Ta", -1.58, -11.42, -8.09], ["Ta", -4.87, -17.89, -1.61], ["Ta", -3.22, -16.25, -3.24], ["Ta", -1.56, -14.6, -4.86], ["Ta", 0.04, -16.33, -3.28], ["Ta", -16.27, -9.81, -6.53], ["Ta", -14.7, -8.07, -8.12], ["Ta", -14.64, -11.4, -4.86], ["Ta", -13.06, -9.74, -6.51], ["Ta", -11.36, -8.16, -8.09], ["Ta", -13.05, -13.05, -3.19], ["Ta", -11.43, -11.41, -4.91], ["Ta", -8.16, -8.17, -8.09], ["Ta", -6.51, -6.51, -9.75], ["Ta", -13.06, -16.21, 0.01], ["Ta", -11.35, -14.67, -1.64], ["Ta", -9.8, -12.99, -3.26], ["Ta", -8.16, -11.37, -4.9], ["Ta", -6.48, -9.78, -6.49], ["Ta", -4.9, -8.14, -8.13], ["Ta", -3.19, -6.51, -9.75], ["Ta", -11.44, -17.93, 1.62], ["Ta", -9.78, -16.29, 0.04], ["Ta", -8.18, -14.67, -1.66], ["Ta", -6.53, -13.02, -3.26], ["Ta", -4.86, -11.39, -4.89], ["Ta", -3.19, -9.73, -6.51], ["Ta", -8.13, -17.88, 1.69], ["Ta", -6.51, -16.26, -0.02], ["Ta", -4.88, -14.65, -1.62], ["Ta", -3.26, -13.02, -3.25], ["Ta", -1.55, -11.43, -4.88], ["Ta", -3.23, -16.26, 0.03], ["Ta", -1.56, -14.6, -1.62], ["Ta", 0.0, -16.3, 0.02], ["Ta", -14.7, -8.14, -4.88], ["Ta", -12.99, -6.5, -6.49], ["Ta", -14.64, -11.33, -1.6], ["Ta", -13.03, -9.75, -3.25], ["Ta", -11.38, -8.17, -4.89], ["Ta", -9.77, -6.47, -6.5], ["Ta", -13.06, -13.08, 0.02], ["Ta", -11.44, -11.37, -1.57], ["Ta", -9.79, -9.78, -3.22], ["Ta", -8.17, -8.17, -4.91], ["Ta", -6.51, -6.5, -6.48], ["Ta", -4.87, -4.89, -8.13], ["Ta", -13.07, -16.23, 3.25], ["Ta", -11.37, -14.64, 1.64], ["Ta", -9.78, -13.02, 0.02], ["Ta", -8.14, -11.4, -1.61], ["Ta", -6.51, -9.76, -3.25], ["Ta", -4.84, -8.12, -4.85], ["Ta", -3.23, -6.54, -6.55], ["Ta", -9.8, -16.27, 3.27], ["Ta", -8.12, -14.67, 1.68], ["Ta", -6.51, -13.03, 0.01], ["Ta", -4.88, -11.39, -1.63], ["Ta", -3.23, -9.81, -3.25], ["Ta", -1.63, -8.08, -4.84], ["Ta", -4.88, -14.65, 1.69], ["Ta", -3.28, -13.02, -0.01], ["Ta", -1.56, -11.43, -1.63], ["Ta", -14.6, -11.32, 1.64], ["Ta", -1.62, -14.6, 1.64], ["Ta", 1.61, -14.6, 1.59], ["Ta", -16.24, -6.52, -3.19], ["Ta", -13.05, -6.55, -3.21], ["Ta", -11.42, -8.17, -1.58], ["Ta", -9.78, -6.55, -3.24], ["Ta", -8.16, -4.84, -4.85], ["Ta", -13.03, -13.05, 3.28], ["Ta", -11.46, -11.35, 1.62], ["Ta", -9.74, -9.75, 0.03], ["Ta", -8.13, -8.15, -1.61], ["Ta", -6.54, -6.51, -3.25], ["Ta", -4.83, -4.91, -4.84], ["Ta", -11.38, -14.66, 4.89], ["Ta", -9.8, -12.98, 3.3], ["Ta", -8.15, -11.4, 1.64], ["Ta", -6.49, -9.75, 0.02], ["Ta", -4.83, -8.1, -1.62], ["Ta", -1.61, -4.93, -4.86], ["Ta", -9.75, -16.26, 6.54], ["Ta", -8.09, -14.64, 4.91], ["Ta", -6.53, -12.99, 3.25], ["Ta", -4.84, -11.41, 1.67], ["Ta", -3.25, -9.8, 0.01], ["Ta", -1.69, -8.09, -1.63], ["Ta", -4.91, -14.63, 4.87], ["Ta", -1.61, -11.42, 1.64], ["Ta", -0.01, -9.71, -0.04], ["Ta", -1.69, -14.62, 4.86], ["Ta", 0.05, -13.03, 3.3], ["Ta", -13.03, -13.0, 6.47], ["Ta", -14.65, -4.86, -1.6], ["Ta", -14.57, -8.18, 1.65], ["Ta", -13.04, -6.5, 0.0], ["Ta", -11.38, -4.86, -1.63], ["Ta", -11.41, -8.17, 1.67], ["Ta", -9.77, -6.52, -0.01], ["Ta", -8.17, -4.85, -1.65], ["Ta", -6.47, -3.28, -3.24], ["Ta", -9.76, -9.83, 3.3], ["Ta", -8.14, -8.1, 1.7], ["Ta", -6.54, -6.51, -0.02], ["Ta", -4.83, -4.92, -1.61], ["Ta", -3.21, -3.2, -3.23], ["Ta", -11.39, -14.64, 8.18], ["Ta", -9.82, -12.99, 6.48], ["Ta", -8.08, -11.4, 4.95], ["Ta", -6.51, -9.79, 3.24], ["Ta", -4.88, -8.09, 1.64], ["Ta", -1.66, -4.95, -1.62], ["Ta", -8.16, -14.58, 8.14], ["Ta", -4.89, -11.41, 4.91], ["Ta", -3.24, -9.71, 3.28], ["Ta", -1.64, -8.12, 1.57], ["Ta", 0.05, -6.54, -0.03], ["Ta", -3.26, -13.02, 6.54], ["Ta", -1.66, -11.44, 4.85], ["Ta", -0.02, -9.73, 3.28], ["Ta", 0.02, -13.05, 6.49], ["Ta", 1.6, -11.38, 4.89], ["Ta", -14.69, -4.85, 1.65], ["Ta", -13.04, -6.49, 3.26], ["Ta", -11.37, -4.93, 1.66], ["Ta", -9.76, -3.29, 0.06], ["Ta", -12.99, -9.8, 6.49], ["Ta", -11.36, -8.11, 4.86], ["Ta", -8.13, -4.94, 1.69], ["Ta", -6.52, -3.27, 0.0], ["Ta", -11.41, -11.4, 8.21], ["Ta", -9.82, -9.83, 6.49], ["Ta", -8.16, -8.12, 4.9], ["Ta", -4.88, -4.94, 1.62], ["Ta", -3.24, -3.21, -0.03], ["Ta", -8.12, -11.39, 8.14], ["Ta", -4.97, -8.15, 4.89], ["Ta", -3.21, -6.54, 3.32], ["Ta", -1.64, -4.92, 1.6], ["Ta", -0.04, -3.25, -0.03], ["Ta", 0.01, -6.57, 3.29], ["Ta", -12.97, -3.29, 3.25], ["Ta", -13.05, -6.53, 6.52], ["Ta", -11.33, -4.96, 4.89], ["Ta", -9.77, -3.23, 3.27], ["Ta", -8.17, -1.6, 1.6], ["Ta", -8.15, -4.94, 4.88], ["Ta", -6.53, -3.25, 3.22], ["Ta", -4.88, -1.63, 1.62], ["Ta", -11.38, -14.64, 11.37]]}, "run_times": ["relaxations with the learned potential PET-MAD, and not DFT, 4 runs (200 atoms): 23 to 104 s each on 4 vCPUs (AMD EPYC).", "PBEsol relaxation, in VASP, 8 runs (200 atoms): 259 to 2,539 s each on 32 vCPUs (AMD EPYC, Intel Xeon).", "r²SCAN single point with optical matrix elements, in VASP, 6 runs (200 atoms): 2,895 to 4,377 s each on 32 vCPUs (AMD EPYC, Intel Xeon).", "PBEsol single point with optical matrix elements, in VASP, 6 runs (200 atoms): 925 to 2,499 s each on 32 vCPUs (AMD EPYC, Intel Xeon).", "LDA single point with optical matrix elements, in VASP, 6 runs (200 atoms): 1,363 to 3,180 s each on 32 vCPUs (AMD EPYC, Intel Xeon)."]}